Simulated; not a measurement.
{"formula": "Li2V6O13", "space_group": "C2/m", "property": "orbital make-up of the electronic states", "method": {"name": "r²SCAN+U (U = 1 eV on V), with Löwdin's projections of the states", "program": "our DFT code", "known_error": "In our tests on eleven compounds of Cr to Ni, VASP's U, which acts on other orbitals than our DFT code's, gave the d states 1 to 9 points more of the valence edge, in one made the lowest empty state another band's, and moved the d states' centre up by up to 0.4 eV and the anion's p down by up to 0.6 in the five where those were compared, while another choice of orbitals often changes a share by 10 to 60% of itself."}, "notes": ["Our DFT code projects the states on free atoms' orbitals, made orthogonal by Löwdin's method, and our own script averages over energy, so counts and shares are approximate.", "A shell's centre is the mean energy of the middle 80% of its filled states, over all its element's atoms, and its marks are the means around their 10% and 90% points. Its count includes its share of the bonds, so a formally empty shell has one too.", "What a shell has below the lowest energy that is counted, as in the 2s bands of N, O and F, is left out, so its count can be short.", "Energies are from the Fermi level, and states are counted down to −12 eV. A shell may have gaps between its marks, so its centre is a mean and needn't be a level. Weight in a distant band can pull a mark far out, and the centre too.", "The U lowers the filled states of the shell that it acts on and raises the empty ones, so these figures depend on its size.", "Densities of states are of both spins, and are converged to about 5%, except beside narrow peaks and in dips. Those at the Fermi level are averaged over about 0.1 eV, so beside a steep edge they take in its tail.", "The rest of the states lies in shells that aren't named, such as most elements' outer s, or in no orbital, as between the atoms. Most metals' empty p shells aren't projected on, so their neighbours' counts and shares take in part of that weight.", "The remaining notes are on the crystal's structure and ground state.", "r²SCAN+U can choose the wrong magnetic order, or give one to a crystal that really has none.", "A U can give moments to a compound with one d electron that really has none, as it does the metal SrVO₃, and VO₂, whose ions really pair."], "caution": "The crystal's structure or ground state is in some doubt; see the notes after the results.", "values": {"filled_shells": {"V 3d": {"electrons_per_atom": 3.0, "centre_eV": -4.23, "lower_mark_eV": -6.6, "upper_mark_eV": -0.6}, "O 2p": {"electrons_per_atom": 4.9, "centre_eV": -4.68, "lower_mark_eV": -6.6, "upper_mark_eV": -2.9}}, "states_at_the_fermi_level_per_eV_per_atom": 0.27, "mean_states_per_eV_per_atom_in_ranges_from_the_fermi_level": {"−1.5 to 0 eV": 0.19, "−0.3 to 0 eV": 0.21, "0 to 0.3 eV": 0.11, "0 to 1.5 eV": 0.18}, "shares_at_the_fermi_level_percent": {"V 3d": 69, "O 2p": 28, "the rest": 3}, "states_at_the_fermi_level_per_eV_per_atom_of_its_element": {"V 3d": 0.65, "O 2p": 0.12}}, "structure": {"cell": {"a": 11.85, "b": 3.642, "c": 10.996, "beta": 100.36}, "sites": [["Li", "4i", 0.4048, 0, 0.857], ["V", "4i", 0.0921, 0, 0.6063], ["V", "4i", 0.1445, 0, 0.9514], ["V", "4i", 0.2047, 0, 0.3609], ["O", "2a", 0, 0, 0], ["O", "4i", 0.0689, 0, 0.4285], ["O", "4i", 0.1115, 0, 0.8005], ["O", "4i", 0.1541, 0, 0.2114], ["O", "4i", 0.261, 0, 0.5963], ["O", "4i", 0.3186, 0, 0.9929], ["O", "4i", 0.3751, 0, 0.3739]], "relaxed_in": "r²SCAN+U (U = 1 eV on V)", "starting_structure": "a measured one from the Crystallography Open Database"}, "ground_state": {"method": "r²SCAN+U", "program": "our DFT code", "energy_above_hull_meV_per_atom": 53, "magnetic_order": "ferromagnetic", "kind_of_order_is_decided_in_this_method": false}, "notes_on_the_results": {"notes": ["Within 1.5 eV of the Fermi level the density of states, per eV and atom and averaged over about 0.1 eV, is highest (0.51) at the upper end of that range. Within 1.5 eV of the Fermi level it is lowest (0.022) at the lower end of that range.", "The remaining notes are on the crystal's structure and ground state.", "The magnetic order is undecided, since the lowest states are too close to rank with confidence.", "The electrons with a U may settle in several states, and this is the lowest that a search found in this cell.", "The crystal comes out as a metal with its U, which suits insulators: a U favours moments, and an order of charges or orbitals that would open a gap can be missed."]}, "run_times": {"this_property": ["Our DFT code, r²SCAN+U single point with density of states (21 atoms, 400 k-points, 2,166-point k-mesh for the density of states, spin-polarised): 3.2 min on 16 vCPUs (AMD EPYC)."]}}